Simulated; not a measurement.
{"formula": "PdAg7", "space_group": "Fm-3m", "property": "electron–phonon coupling and superconductivity", "method": {"name": "Harmonic phonons and their coupling to the electrons by linear response in r²SCAN, without spin–orbit coupling, and then the isotropic Eliashberg equations, with an assumed μ* of 0.13, the conventional value (arXiv:cond-mat/9604124), which we take at the phonons' root mean square energy", "program": "dft", "known_error": "In our tests on 39 superconductors it gave 0.3 to 5.5 times the measured transition temperature, and typically 1.3 times, on 20 its λ was typically 1.5 times the value inferred from experiment, and a few metals that hardly superconduct, or don't, got transitions of up to 12 K."}, "notes": ["The mesh of phonons stands for a supercell 12 Å wide. The electrons' smearing of 0.4 eV, with which the phonons were calculated, can hide a weak charge-density wave. For the sums over the Fermi surface, the phonons and their coupling were interpolated onto a much denser mesh.", "A transition temperature of zero means that none was found down to 0.1 K."], "caution": "Some of these results are doubtful; see the notes after them.", "values": {"electron_phonon_coupling_lambda": 0.09, "lambda_by_the_element_that_moves": {"Pd": 0.01, "Ag": 0.08}, "three_lowest_branches_share_of_lambda_percent": 18, "most_strongly_coupled_share_of_the_zone_that_gives_half_of_lambda_percent": 43, "superconducting_temperature_K": 0.0, "superconducting_temperature_at_other_mu_star_K": {"0.10": 0, "0.16": 0}, "superconducting_temperature_anisotropic_K": 0.0, "sommerfeld_coefficient_with_phonon_enhancement_mJ_per_K2_per_mol_of_formula_units": 4.0, "states_of_both_spins_at_fermi_level_per_eV_per_atom": 0.2, "plasma_energy_eV": 6.6, "root_mean_square_fermi_speed_1e6_m_per_s": 1.21, "coupling_weighted_logarithmic_mean_phonon_energy_meV": 12, "coupling_weighted_root_mean_square_phonon_energy_meV": 14, "lambda_times_mean_square_phonon_energy_meV2": 18, "phonon_energy_below_which_half_of_lambda_lies_meV": 14, "highest_phonon_energy_meV": 22}, "structure": {"cell": {"a": 8.15}, "sites": [["Pd", "4a", 0, 0, 0], ["Ag", "4b", 0.5, 0.5, 0.5], ["Ag", "24d", 0, 0.25, 0.25]], "relaxed_in": "r²SCAN", "starting_structure": "a calculated one from the Alexandria database"}, "ground_state": {"method": "r²SCAN", "program": "dft", "energy_above_hull_meV_per_atom": 0, "magnetic_order": "none"}, "notes_on_the_results": {"notes": ["The density of states is averaged over much less than 0.1 eV, and a mean over that range differs from it.", "With an eighth of the points on the mesh for the Fermi surface, λ comes out 6% lower. That is usually mostly the coarser mesh's own error, and no error bar. The full mesh's density of states is within 3% of the converged one. The phonons' own mesh wasn't refined."]}, "run_times": {"this_property": ["r²SCAN single point, 2 runs (8 atoms): 7 s (4×4×4 k-mesh) and 14 s (9×9×9 k-mesh) on 4 vCPUs (Intel Xeon).", "r²SCAN relaxation (8 atoms, 7×7×7 k-mesh, 2 steps): 13 s on 4 vCPUs (Intel Xeon).", "r²SCAN DFPT electron–phonon coupling with its ground state, Boltzmann resistivity and Eliashberg equations (8 atoms, 6×6×6 k-mesh, 2×2×2 q-mesh, 18×18×18 fine k- and q-mesh): 17 min on 16 vCPUs (Intel Xeon).", "Together these used 4.6 vCPU-hours."]}}